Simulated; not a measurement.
{"formula": "Li2BaSi", "space_group": "Pmmn", "property": "Seebeck coefficient against doping and temperature", "of": {"carriers": "electrons"}, "method": {"name": "Boltzmann equation at a constant relaxation time, on r²SCAN's bands with spin–orbit coupling", "program": "The DFT code and BoltzTraP2 26.3.1", "known_error": "In our tests on six undoped semimetals at 300 K, it had the wrong sign in four, and missed the measured coefficients by 9 to 177 μV/K. In later tests with the DFT code on ScAs and WSi₂, whose bands overlap by over 1 eV, it had the right signs, and missed their small coefficients by up to 7 μV/K. Our only test on a doped crystal whose bands overlap by over 0.1 eV in r²SCAN was Cu₃SbSe₄, which is really a semiconductor, and there it missed measured coefficients by up to 340 μV/K."}, "notes": ["BoltzTraP2 interpolated the bands from 327 k-points that symmetry leaves distinct, and misses further points near the edges by about 1 meV.", "Each mass is that of one parabolic band with as many electrons and the same conductivity or Seebeck coefficient. Those are of the electrons alone, and count the undoped crystal's own among them.", "The values without an axis are for grains of all orientations side by side.", "While one sign of carrier conducts, the coefficient depends on how the relaxation time changes with energy, and not on its length. The second set of values has scattering in proportion to the density of states, which in doped crystals missed measurements by more, nearly always falling short, and sometimes had the wrong sign. Among undoped semimetals it had the measured sign in CoSi, NbP, NbAs, TaAs and ScAs, but on r²SCAN's bands not in Fe₂VAl.", "Doping only moves the Fermi level in the static crystal's bands, which is crude at 10²¹ per cm³. Phonon drag and polarons are left out, and whether the crystal can be so doped or so heated isn't calculated."], "caution": "Some of these results are doubtful; see the notes after them.", "structure": {"origin_choice": 2, "cell": {"a": 4.665, "b": 6.731, "c": 6.305}, "sites": [["Li", "4e", 0.25, 0.0501, 0.0887], ["Ba", "2a", 0.25, 0.25, 0.5956], ["Si", "2b", 0.25, 0.75, 0.8085]], "relaxed_in": "r²SCAN", "starting_structure": "a measured one from the Crystallography Open Database"}, "values": {"net_doping_per_cm3": [1e+18, 1e+19, 1e+20, 1e+21], "seebeck_coefficient_microvolt_per_K": {"300 K": [13, 12, -1, -21], "600 K": [13, 11, -8, -47], "900 K": [9, 7, -11, -73]}, "seebeck_coefficient_with_scattering_by_density_of_states_microvolt_per_K": {"300 K": [-4, -6, -31, -5], "600 K": [-5, -7, -25, -3], "900 K": [-3, -4, -16, -7]}, "seebeck_coefficient_by_axis_microvolt_per_K": {"a": {"300 K": [49, 48, 38, -24], "600 K": [65, 64, 46, -55], "900 K": [65, 63, 47, -80]}, "b": {"300 K": [50, 50, 39, -28], "600 K": [61, 60, 41, -60], "900 K": [57, 56, 36, -97]}, "c": {"300 K": [-78, -76, -63, -17], "600 K": [-118, -116, -101, -37], "900 K": [-136, -135, -123, -59]}}, "conductivity_over_relaxation_time_1e18_per_ohm_m_s": {"300 K": [13, 12, 12, 38], "600 K": [15, 15, 15, 37], "900 K": [18, 18, 18, 36]}, "conductivity_over_relaxation_time_by_axis_1e18_per_ohm_m_s": {"a": {"300 K": [19, 19, 16, 40], "600 K": [23, 22, 20, 39], "900 K": [27, 27, 25, 39]}, "b": {"300 K": [8.0, 7.8, 6.5, 20], "600 K": [9.5, 9.4, 8.4, 19], "900 K": [12, 12, 11, 19]}, "c": {"300 K": [11, 11, 14, 55], "600 K": [12, 13, 16, 53], "900 K": [14, 15, 18, 50]}}, "undoped_seebeck_coefficient_microvolt_per_K": {"300 K": 13, "600 K": 13, "900 K": 9}, "undoped_seebeck_coefficient_with_scattering_by_density_of_states_microvolt_per_K": {"300 K": -4, "600 K": -5, "900 K": -2}, "undoped_seebeck_coefficient_by_axis_microvolt_per_K": {"a": {"300 K": 49, "600 K": 65, "900 K": 65}, "b": {"300 K": 50, "600 K": 61, "900 K": 57}, "c": {"300 K": -78, "600 K": -118, "900 K": -136}}, "undoped_conductivity_over_relaxation_time_1e18_per_ohm_m_s": {"300 K": 13, "600 K": 15, "900 K": 18}, "undoped_conductivity_over_relaxation_time_by_axis_1e18_per_ohm_m_s": {"a": {"300 K": 19, "600 K": 23, "900 K": 27}, "b": {"300 K": 8.0, "600 K": 9.5, "900 K": 12}, "c": {"300 K": 11, "600 K": 12, "900 K": 14}}, "undoped_carriers_of_each_sign_per_cm3": {"300 K": 1.1e+20, "600 K": 1.5e+20, "900 K": 1.9e+20}, "fermi_level_above_the_conduction_band_bottom_eV": {"300 K": [0.09, 0.09, 0.12, 0.43], "600 K": [0.09, 0.09, 0.12, 0.41], "900 K": [0.09, 0.1, 0.13, 0.39]}, "conductivity_mass_in_electron_masses": {"300 K": [0.55, 0.55, 0.56, 0.74], "600 K": [0.58, 0.58, 0.59, 0.76], "900 K": [0.62, 0.62, 0.63, 0.8]}, "seebeck_mass_in_electron_masses": {"300 K": [0.75, 0.75, 0.73, 0.71], "600 K": [0.72, 0.72, 0.71, 0.81], "900 K": [0.73, 0.73, 0.73, 0.91]}, "highest_power_factor_over_relaxation_time_1e10_W_per_m_K2_s": {"300 K": 2.1, "600 K": 8.4, "900 K": 19}, "doping_at_that_power_factor_per_cm3": {"300 K": 5e+20, "600 K": 1e+21, "900 K": 1e+21}, "seebeck_coefficient_at_that_power_factor_microvolt_per_K": {"300 K": -32, "600 K": -47, "900 K": -73}, "overlap_of_these_bands_eV": 0.16}, "ground_state": {"method": "r²SCAN", "program": "dft", "energy_above_hull_meV_per_atom": 0, "magnetic_order": "none"}, "notes_on_the_results": {"notes": ["The undoped crystal's own electrons and holes change the coefficient by 10 μV/K or more up to 10²⁰ per cm³ at 300 K, up to 10²⁰ at 600 K and up to 10²⁰ at 900 K, and the second set's often at heavier doping and lower temperature too. Those values, of which some even have their sign reversed, hang on the overlap, and on giving electrons and holes the same relaxation time. r²SCAN can close a real gap. HSE06 gives these bands no gap.", "The bands have an overlap of 0.16 eV, against an overlap of 0.17 eV without spin–orbit coupling. A narrow gap or an overlap can change much with the method, and these results with it.", "Within 0.3 eV of their bottom, the conduction bands have minima at a point near k = (0, 0.17, 0) (2 valleys). Here k is in the reciprocal axes of the conventional cell. Valleys with a barrier of under 15 meV between them count as one.", "If the real crystal has a gap, even HSE06 may leave it too narrow or closed, since the structure was relaxed without one, which can move the bonds that set it.", "The undoped values hang on the overlap, and the coefficient above all on the assumption that electrons and holes have the same relaxation time. At 300, 600 and 900 K the two sets disagree even in its sign, so the bands alone don't settle it.", "The highest power factor is sought among the dopings of 10¹⁷ to 10²¹ per cm³ that give the coefficient the carriers' own sign, and leave the Fermi level within 0.5 eV of the overlap. At 600 and 900 K it is still rising at one of those limits. At 300, 600 and 900 K its coefficient is under 100 μV/K in size, so the carriers' own conduction of heat would leave a poor thermoelectric.", "The remaining notes are on the crystal's structure and ground state.", "The ground state's bands, in r²SCAN, touch or overlap only slightly, and that functional can close a real gap."]}, "run_times": {"this_property": ["r²SCAN+SOC single point with band energies, 3 runs (8 atoms, 280 k-points): from 17 s (bands at 45 k-points) to 29 s (bands at 197 k-points) on 16 vCPUs (Intel Xeon), summing to 64 s.", "BoltzTraP2, band interpolation and Boltzmann transport (8 atoms, 8 bands, 327 irreducible k-points): 6 s on 4 vCPUs (AMD EPYC).", "BoltzTraP2, band interpolation and search for valleys (8 atoms, 8 bands, 327 irreducible k-points): 4 s on 4 vCPUs (AMD EPYC).", "Together these used 18 vCPU-minutes."]}}